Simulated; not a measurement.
{"formula": "FeGaF5", "space_group": "C2/m", "property": "altermagnetism and spin splitting", "method": {"name": "r²SCAN+U (U = 2.5 eV on Fe)", "program": "dft", "known_error": "Its classing of a given order agreed with a second analysis for all 137 antiferromagnets in our tests, so it is as sure as the calculated order and structure."}, "notes": ["The remaining notes are on the crystal's structure and ground state.", "In our tests on five chlorides and bromides, the gap in r²SCAN with a U was up to 1.5 eV too narrow. We have tested no fluoride, whose gap may be several eV too narrow.", "r²SCAN+U can choose the wrong magnetic order, or give one to a crystal that really has none.", "With a U, an order of the d orbitals can distort a crystal far more than it really does."], "structure": {"cell": {"a": 9.65, "b": 3.709, "c": 6.259, "beta": 128.48}, "sites": [["Fe", "2a", 0, 0, 0], ["Ga", "2d", 0, 0.5, 0.5], ["F", "2c", 0, 0, 0.5], ["F", "4i", 0.2525, 0, 0.2934], ["F", "4i", 0.4752, 0, 0.1754]], "relaxed_in": "r²SCAN+U (U = 2.5 eV on Fe)", "starting_structure": "a calculated one from the Alexandria database"}, "values": {"is_altermagnet": false, "largest_spin_moment_within_a_sphere_μB": 3.41}, "ground_state": {"method": "r²SCAN+U", "program": "dft", "energy_above_hull_meV_per_atom": 27, "magnetic_order": "antiferromagnetic"}, "notes_on_the_results": {"notes": ["In the calculated order, spins are opposed in all of the Fe–Fe pairs at 3.71 Å and in half at 5.17 Å. The real crystal's pattern can be another.", "It isn't an altermagnet, since a translation takes one spin's atoms to the other's, which makes the two spins' bands the same at every k-point. None of the orders that were searched is one.", "The remaining notes are on the crystal's structure and ground state.", "The crystal's relaxation began in space group C2/c with 14 atoms in the primitive cell, and ended within 0.03 Å of the higher symmetry of space group C2/m."]}}